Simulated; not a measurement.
{"formula": "CoVO3", "space_group": "P-1", "property": "infrared spectrum", "method": {"name": "r²SCAN+U (U = 2.3 eV on Co and 1 eV on V), from the harmonic vibrations at Γ and the Born charges, with those charges from Berry phases, and with the electronic permittivity in HSE06", "program": "dft", "known_error": "In our tests of r²SCAN on 200 measured infrared and Raman lines of 41 crystals, half of the frequencies were within 1.6% and nine in ten within 7%, soft ones worst, but no intensity was compared with a measurement; none of those tests was on a magnet."}, "notes": ["In our tests HSE06's electronic permittivity was 5% below the measured one in MnO, and 7 to 25% below PBEsol+U's in four oxides.", "By symmetry, the optical modes are 15Ag, seen in Raman spectra alone; and 12Au, seen in infrared spectra alone.", "Only a few kinds of bond are examined in naming a mode's motion, so it may also stretch others.", "The lines are at their harmonic, transverse frequencies. Stability away from Γ wasn't calculated. Intensities are areas, averaged over directions and for a mole of the formula as it's written. A relative one has the largest as 100, and is null where symmetry forbids the line. Only the main shares of the kinetic energy are given.", "The remaining notes are on the crystal's structure and ground state.", "In our tests on oxides, the gap in r²SCAN with a U missed measured ones by 0.5 eV on average, and was about as often too wide as too narrow.", "r²SCAN+U can choose the wrong magnetic order, or give one to a crystal that really has none."], "values": {"infrared_active_lines": 12, "strongest_line_cm-1": 542, "its_intensity_km_per_mol": 1066, "total_intensity_km_per_mol": 5533, "highest_polar_longitudinal_frequency_cm-1": 824, "lines": [{"frequency_cm-1": 158, "symmetry": "Ag", "relative_intensity": null, "raman_active": true, "kinetic_energy": "Co 86%"}, {"frequency_cm-1": 201, "symmetry": "Ag", "relative_intensity": null, "raman_active": true, "kinetic_energy": "Co 83%"}, {"frequency_cm-1": 208, "symmetry": "Au", "relative_intensity": 36, "raman_active": false, "kinetic_energy": "Co 55%, O 34%"}, {"frequency_cm-1": 215, "symmetry": "Ag", "relative_intensity": null, "raman_active": true, "kinetic_energy": "Co 47%, O 35%, V 18%"}, {"frequency_cm-1": 226, "symmetry": "Au", "relative_intensity": 1, "raman_active": false, "kinetic_energy": "Co 53%, V 35%"}, {"frequency_cm-1": 237, "symmetry": "Ag", "relative_intensity": null, "raman_active": true, "kinetic_energy": "V 47%, Co 38%, O 15%"}, {"frequency_cm-1": 251, "symmetry": "Au", "relative_intensity": 22, "raman_active": false, "kinetic_energy": "V 43%, Co 41%, O 16%"}, {"frequency_cm-1": 252, "symmetry": "Ag", "relative_intensity": null, "raman_active": true, "kinetic_energy": "O 55%, V 25%, Co 20%"}, {"frequency_cm-1": 286, "symmetry": "Au", "relative_intensity": 47, "raman_active": false, "kinetic_energy": "O 81%, Co 16%"}, {"frequency_cm-1": 295, "symmetry": "Ag", "relative_intensity": null, "raman_active": true, "kinetic_energy": "O 72%, V 24%"}, {"frequency_cm-1": 305, "symmetry": "Ag", "relative_intensity": null, "raman_active": true, "kinetic_energy": "O 53%, V 42%"}, {"frequency_cm-1": 363, "symmetry": "Au", "relative_intensity": 37, "raman_active": false, "kinetic_energy": "O 80%"}, {"frequency_cm-1": 363, "symmetry": "Ag", "relative_intensity": null, "raman_active": true, "kinetic_energy": "V 62%, O 30%"}, {"frequency_cm-1": 387, "symmetry": "Au", "relative_intensity": 43, "raman_active": false, "kinetic_energy": "O 62%, V 29%"}, {"frequency_cm-1": 400, "symmetry": "Ag", "relative_intensity": null, "raman_active": true, "kinetic_energy": "O 82%"}, {"frequency_cm-1": 409, "symmetry": "Au", "relative_intensity": 25, "raman_active": false, "kinetic_energy": "O 93%"}, {"frequency_cm-1": 436, "symmetry": "Ag", "relative_intensity": null, "raman_active": true, "kinetic_energy": "O 85%"}, {"frequency_cm-1": 451, "symmetry": "Au", "relative_intensity": 64, "raman_active": false, "kinetic_energy": "O 91%", "motion": "stretches V–O"}, {"frequency_cm-1": 467, "symmetry": "Ag", "relative_intensity": null, "raman_active": true, "kinetic_energy": "O 90%", "motion": "stretches V–O"}, {"frequency_cm-1": 473, "symmetry": "Au", "relative_intensity": 66, "raman_active": false, "kinetic_energy": "O 79%, V 20%", "motion": "stretches V–O"}, {"frequency_cm-1": 490, "symmetry": "Ag", "relative_intensity": null, "raman_active": true, "kinetic_energy": "O 97%", "motion": "stretches V–O"}, {"frequency_cm-1": 542, "symmetry": "Au", "relative_intensity": 100, "raman_active": false, "kinetic_energy": "O 82%, V 17%", "motion": "stretches V–O"}, {"frequency_cm-1": 572, "symmetry": "Au", "relative_intensity": 45, "raman_active": false, "kinetic_energy": "O 85%", "motion": "stretches V–O"}, {"frequency_cm-1": 598, "symmetry": "Ag", "relative_intensity": null, "raman_active": true, "kinetic_energy": "O 94%", "motion": "stretches V–O"}, {"frequency_cm-1": 630, "symmetry": "Ag", "relative_intensity": null, "raman_active": true, "kinetic_energy": "O 87%", "motion": "stretches V–O"}, {"frequency_cm-1": 687, "symmetry": "Au", "relative_intensity": 33, "raman_active": false, "kinetic_energy": "O 94%", "motion": "stretches V–O"}, {"frequency_cm-1": 702, "symmetry": "Ag", "relative_intensity": null, "raman_active": true, "kinetic_energy": "O 94%", "motion": "stretches V–O"}]}, "structure": {"cell": {"a": 4.921, "b": 5.04, "c": 5.415, "alpha": 62.44, "beta": 89.76, "gamma": 61.56}, "sites": [["Co", "2i", 0.15, 0.2125, 0.4296], ["V", "2i", 0.3553, 0.7841, 0.0524], ["O", "2i", 0.0739, 0.711, 0.2341], ["O", "2i", 0.2696, 0.6686, 0.7652], ["O", "2i", 0.4647, 0.9857, 0.2386]], "relaxed_in": "r²SCAN+U (U = 2.3 eV on Co and 1 eV on V)", "starting_structure": "a calculated one from the Materials Project"}, "ground_state": {"method": "r²SCAN+U", "program": "dft", "energy_above_hull_meV_per_atom": 15, "magnetic_order": "antiferromagnetic"}, "notes_on_the_results": {"notes": ["The Born charges, as means over directions and each element's atoms, are 2.46 for Co, 4.86 for V and −2.44 for O. A line's dipole needn't follow from the mean Born charges, since their principal values run from 3.28 to 6.27 for V and from −4.13 to −1.21 for O."]}, "run_times": {"this_property": ["r²SCAN+U finite-difference Γ-point phonons with their ground state (20 atoms, 120 k-points, spin-polarised): 24 min on 16 vCPUs (AMD EPYC).", "r²SCAN+U single point with Berry-phase polarisation, 31 runs (20 atoms, 280 k-points, spin-polarised): 49 s to 2.9 min each on 16 vCPUs, summing to 48 min.", "HSE06 single point (20 atoms, 48 k-points, spin-polarised): 16 min on 16 vCPUs (Intel Xeon).", "HSE06 DFPT permittivity and Born charges with their ground state (20 atoms, 48 k-points, further k-points of its own for the field's response, spin-polarised): 8.2 min on 32 vCPUs (AMD EPYC).", "Together these used 28 vCPU-hours."]}}